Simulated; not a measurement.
{"formula": "Li2Ba3UO6", "space_group": "C2/m", "property": "Bader charges", "method": {"name": "r²SCAN+U (U = 1 eV on uranium), with Bader's analysis of the density", "program": "our DFT code", "known_error": "In our tests on over 100 crystals, our DFT code's and VASP's mean charges of an element differed by 0.01 e in the median, and by about 0.3 e at most, in perchlorates, where our DFT code's match a calculation with all the electrons."}, "notes": ["Sites are numbered by element in the order of the structure's list, and are given only where an element's atoms differ by 0.05 e or more.", "A Bader charge is not an oxidation state: in a salt it's usually smaller, and in an alloy it also counts how the atoms share the space.", "Our own script averages the atoms' charges, and gives any maximum of the density on a bond between two like atoms of a non-metal or metalloid to those atoms.", "Electrons between the atoms, as in an electride, count as an atom's unless the density has a maximum there.", "The values leave out spin–orbit coupling.", "The remaining notes are on the crystal's structure and ground state.", "The ground state's moments on uranium are the spins alone, without the orbital moments that spin–orbit coupling brings. The real moments on uranium, and their order, may be quite different, or they may vanish.", "r²SCAN+U can choose the wrong magnetic order, or give one to a crystal that really has none."], "caution": "The crystal's structure or ground state is in some doubt; see the notes after the results.", "structure": {"cell": {"a": 10.452, "b": 6.013, "c": 7.126, "beta": 90.36}, "sites": [["Li", "4i", 0.3362, 0, 0.2287], ["Ba", "2a", 0, 0, 0], ["Ba", "4i", 0.3358, 0, 0.6433], ["U", "2c", 0, 0, 0.5], ["O", "4i", 0.1744, 0, 0.3415], ["O", "8j", 0.0715, 0.2497, 0.6902]], "relaxed_in": "r²SCAN+U (U = 1 eV on uranium)", "starting_structure": "a calculated one from the Alexandria database"}, "values": {"mean_charges_e": {"Li": 0.87, "Ba": 1.35, "U": 2.69, "O": -1.41}, "charges_of_unlike_sites_e": {"Ba1": 1.39, "Ba2": 1.33}, "mean_basin_volumes_Å3": {"Li": 3.6, "Ba": 32.9, "U": 14.6, "O": 17.2}}, "ground_state": {"method": "r²SCAN+U", "program": "our DFT code", "energy_above_hull_meV_per_atom": 56, "magnetic_order": "antiferromagnetic"}, "notes_on_the_results": {"notes": ["The remaining notes are on the crystal's structure and ground state.", "The crystal's relaxation began in space group P-3m1 with 12 atoms in the primitive cell, and didn't keep that symmetry.", "The crystal comes out as a metal with its U, which suits insulators: a U favours moments, and an order of charges or orbitals that would open a gap can be missed."]}, "run_times": {"this_property": ["Our DFT code, r²SCAN+U single point with Bader charges (24 atoms, 192 k-points, spin-polarised): 87 s on 16 vCPUs (Intel Xeon)."]}}